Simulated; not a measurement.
{"formula": "HgCd7Te8", "space_group": "F-43m", "property": "point defect", "of": {"defect": "interstitial Cd"}, "method": {"name": "r²SCAN+rVV10 supercell at one k-point, searched from several starting structures in PBEsol, corrected for its size, and set against HSE06's band edges, with the energies of the states that are stable or nearly so from a larger supercell of 128 atoms", "program": "VASP 6.6.1, with our DFT code for the band edges and the permittivity, and pydefect 0.10.1 for the correction", "known_error": "This sort of defect wasn't checked systematically, but donors' levels deeper than 0.1 eV were 0.4 eV from measured ones on average, and anion vacancies' 0.6 eV; formation energies were 0.5 eV off for Schottky and Frenkel pairs, nearly all in halides, and a like calculation of neutral oxygen vacancies was 0.8 eV off; those tests had no larger supercell."}, "notes": ["Charges from +2 to 0 were calculated, in a supercell of 64 atoms whose images lie 13.0 Å apart. There, at one mean-value k-point, away from Γ, VASP relaxed 23 defect structures with PBEsol, and then, with r²SCAN+rVV10, the best at each charge that the defect held. A relaxation stops, often at its first step in the second functional, once it is predicted to gain under 4 meV more in the first or 8 meV in the second, and that gain is counted. One that runs out of steps may have up to 50 meV left. The size correction (after Kumagai and Oba) uses a static permittivity of 11.7.", "Only its likeliest places were calculated, so a lower one may have been missed. Only the nearest neighbours are listed, so longer bonds may be left out.", "The remaining notes are on the crystal's structure and ground state.", "Without spin–orbit coupling, a narrow gap in r²SCAN+rVV10 of a compound of Sb, Te, Hg or Tl can be too wide as well as too narrow.", "With spin–orbit coupling a gap in r²SCAN+rVV10 is usually too narrow, so it needn't be nearer the real one than the gap without."], "caution": "Some of these results are doubtful; see the notes after them.", "values": {"host_band_gap_eV": 1.28, "stable_charges": [2, 1, 0], "further_charges_may_be_stable": true, "transition_levels": [{"charges": "+2/+1", "above_valence_band_eV": 1.24, "below_conduction_band_eV": 0.04, "kind": "shallow donor"}, {"charges": "+1/0", "above_valence_band_eV": 1.27, "below_conduction_band_eV": 0.01, "kind": "shallow donor"}], "formation_energy_with_fermi_level_at_valence_band_top_eV": {"+2": -0.09, "+1": 1.15, "0": 2.41}, "formation_energy_with_fermi_level_in_mid_gap_eV": 1.18, "growth_for_these_energies": {"favours_the_defect": "most", "chemical_potentials_from_elements_at_0_K_eV": {"Cd": -0.71}, "in_equilibrium_with": ["elemental Hg", "solid CdTe from the Materials Project", "solid HgTe from the Materials Project"]}, "opposite_growth": {"chemical_potentials_from_elements_at_0_K_eV": {"Cd": -1.03}, "in_equilibrium_with": ["elemental Te", "solid CdTe from the Materials Project"], "adds_to_formation_energy_eV": 0.32}}, "structure": {"cell": {"a": 13.037}, "sites": [["Hg", "4a", 0, 0, 0], ["Cd", "4b", 0.5, 0.5, 0.5], ["Cd", "24g", 0.0003, 0.25, 0.25], ["Te", "16e", 0.375, 0.375, 0.375], ["Te", "16e", 0.8747, 0.8747, 0.8747]], "relaxed_in": "r²SCAN+rVV10", "starting_structure": "an ordered model of a disordered alloy, made by putting other elements into a structure from the Materials Project or the Crystallography Open Database and relaxing it with the learned potential PET-OMat"}, "ground_state": {"method": "r²SCAN+rVV10", "program": "our DFT code", "energy_above_hull_meV_per_atom": 2, "magnetic_order": "none"}, "notes_on_the_results": {"notes": ["Aligned by the mean electrostatic potential, HSE06's valence-band top lies 0.22 eV below r²SCAN+rVV10's, and its conduction-band bottom 0.21 eV above r²SCAN+rVV10's, whose gap is 0.85 eV with the supercell's settings. These values leave out spin–orbit coupling, which narrows the ground state's gap by 0.25 eV. Unless it is said below, a deep level stays put while those edges move, so its depth changes by that edge's shift.", "With r²SCAN+rVV10, VASP also relaxed the states that are stable or nearly so in a larger supercell, of 128 atoms whose images lie 18.4 Å apart, and corrected them likewise. That changed their energies by +0.06 eV at +2, +0.02 eV at +1 and +0.01 eV at 0. The results include those changes, while the structures and any other state's energy are the first cell's. Counting from the valence-band top, the first cell alone gave (+2/+1) shallow, about 0.039 eV from the conduction-band bottom by a hydrogen-like model; (+1/0) shallow, under 0.01 eV from the conduction-band bottom by a hydrogen-like model.", "The level (+2/+1) is shallow: no deeper state of its electron was found by a search that began in PBEsol, and a hydrogen-like model with a calculated band mass of 0.097 free-electron masses binds it by roughly 0.039 eV. The level (+1/0) is shallow: no deeper state of its electron was found by a search that began in PBEsol, and a hydrogen-like model with a calculated band mass of 0.097 free-electron masses binds it by under 0.01 eV.", "At a charge of +2, it has 4 Te at 2.90 Å and 6 Cd at 3.32 to 3.37 Å.", "At a charge of 0 it or the atoms near it can rearrange, but the best such structure that was found misses being stable by 0.20 eV where it comes nearest: it has 4 Cd at 2.88 to 2.95 Å and 6 Te at 3.29 to 3.41 Å.", "These energies put the crystal 2 meV per atom above its competing phases of other formulas, which is within the functional's error, so it is taken as level with them, which narrows the chemical potentials' range or fixes them. From its element at 0 K, whatever else that would form, it costs 0.71 eV less.", "No run was made at a negative charge, since the search stops where PBEsol shows no level of the defect's own for more electrons, so such a state isn't ruled out.", "With the Fermi level less than 0.05 eV above the valence-band top its energy is below zero, so it would form until it had pushed the Fermi level back.", "The remaining notes are on the crystal's structure and ground state.", "The ground state's band edges weren't searched for again with spin–orbit coupling, so its gap with that may be too wide."]}, "run_times": {"this_property": ["Our DFT code, r²SCAN single point, 2 runs (16 atoms): 5 s (16 k-points) and 16 s (4×4×4 k-mesh) on 4 vCPUs (AMD EPYC).", "Our DFT code, r²SCAN single point with band energies (16 atoms, 4×4×4 k-mesh, bands at 20 k-points): 15 s on 16 vCPUs (AMD EPYC).", "Our DFT code, r²SCAN single point with band energies, 2 runs (16 atoms, 4×4×4 k-mesh): 23 s (bands at 2 k-points) and 26 s (bands at 4 k-points) on 4 vCPUs (AMD EPYC).", "Our DFT code, HSE06 single point with band energies (16 atoms, 3×3×3 k-mesh, bands at 1 k-point): 93 s on 16 vCPUs (AMD EPYC).", "Our DFT code, r²SCAN DFPT Γ-point phonons, permittivity and Born charges with their ground state (16 atoms, 4×4×4 k-mesh, further k-points of its own for the field's response): 3.0 min on 16 vCPUs (AMD EPYC).", "pydefect, finite-size charge corrections, 17 runs: 2 to 3 s each on 4 vCPUs, summing to 38 s.", "Its runs, timed or not, include those on the perfect crystal, and any on an element, but not those behind its hull of competing phases."]}}